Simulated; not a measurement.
{"title": "Selective deposition: the packing of a layer of SiMe₂(NMe₂)₂ [bis(dimethylamino)dimethylsilane] on bare Pt(111)", "series": [{"series": "Selective deposition: a layer of SiMe₂(NMe₂)₂ [bis(dimethylamino)dimethylsilane] on each surface", "what_changes": "the surface"}, {"series": "Selective deposition: a layer of each inhibitor on bare Pt(111)", "what_changes": "the inhibitor"}], "layer": "a layer of SiC₆H₁₇N₂ from SiMe₂(NMe₂)₂, held by C–Pt and N–Pt bonds", "equation": "SiMe₂(NMe₂)₂ → SiC₆H₁₇N₂* + ½ H₂", "notation": "A star marks what is bound to the surface.", "method": {"slab": "The slab was cut from the bulk crystal, with 4 atomic layers. The lowest 2 are held at the bulk's places. Its pattern was then repeated in a wider cell. For this record DFT relaxed all but the 50 held atoms of the slab's 100 (Pt₁₀₀), in a periodic cell of 13.88 by 13.88 Å at 120° (1.67 nm²) that is 25 Å high.", "dft": "Plane-wave PAW DFT, with a cutoff of 570 eV (around which the plane waves fade out), a 2×2 mesh of k-points shifted from Γ by 0.5 and 0.5 of a step, Gaussian smearing of 0.2 eV and a dipole correction. Each gas is one molecule in a box, at the same cutoff. Structures were converged on r²SCAN+rVV10's own forces, nearly always to 0.04 eV/Å, and to 0.1 unless a doubt says otherwise, by our optimiser, in which a learned potential only chooses the next point. Each energy is then a single point with a search for lower electronic states, magnetic ones included. The values in optB88-vdW, rev-vdW-DF2 and RPBE are such single points on r²SCAN+rVV10's structures, and not those methods' own minima or saddles. RPBE has no dispersion term, so can put a state that dispersion binds, as it does a large adsorbed molecule, far too high.", "form": "Its form is the product of a first reaction on the clean face: scission of one of its C–H bonds. Our rule on r²SCAN+rVV10's rates picked it as the likeliest to last, of the forms that were calculated. The hydrogen that it leaves on the face is taken to go as H₂, with no barrier calculated. The fragment may well go on to lose more, which this layer leaves out.", "search": "Molecules were added one at a time, from 309 starts in all, which the potential PET-MAD (PET-MAD-S 1.6, learned from r²SCAN without spin), with D3(BJ) added, relaxed and ranked. The molecules could change their sites, and evenly spaced starts were tried too. The best were also annealed from 450 K with a second learned potential. At each listed coverage DFT took a few steps from the best few of each search, and relaxed the lowest. A lower packing may exist."}, "known_errors": ["This method's transition states missed our check against measurements: r²SCAN+rVV10 put 18 of 19, mostly of small molecules on silicon and metals, lower against the gas than experiments do, and was off by 0.38 eV on average (76% of their mean size, or 3.7 decades in a rate at 250 °C), and rev-vdW-DF2 by 0.30 eV (59%). A second check judged r²SCAN+rVV10's mean errors by pass marks that we fixed beforehand. Its measurements are mostly of small molecules, and its desorptions mostly of weakly bound ones, near 200 K. The 55 free-energy barriers to desorption from metals were 22% off, mostly too high, which passes, but is no better than guessing one value for all (rev-vdW-DF2 was 30% off, mostly too low, and misses). Without Au and Ag r²SCAN+rVV10's error is 32%, which would miss. The 31 on bare oxides and graphite were 18% off, which passes (rev-vdW-DF2 was 29% off, and misses). The 20 prefactors of desorption were 1.5 decades off, mostly too high, which only just passes, but is no better than guessing one value for all. The 16 free-energy barriers to a first reaction on metals were 26% off, mostly too low, which misses (rev-vdW-DF2 was 26% off, mostly too low, and misses). The 14 free-energy barriers to a layer's decomposition on metals were 51% off, mostly too high, which misses, and is no better than guessing one value for all (rev-vdW-DF2 was 50% off, and misses). The worst was four times too high, in a perfect layer that left its fragments no free site, and 3 more layers gave no value. The 10 chances that a precursor reacts at a collision were 4.2 decades off, too high in 8, which misses, and is no better than guessing one value for all (rev-vdW-DF2 was 4.0 decades off, too high in 8, and misses). About half of those references are our estimates from the dose that saturates a face, whereas the calculation is for its best site. The 12 chances that H₂ or CH₄ reacts at a collision with a metal were 1.6 decades off, too high in 12, which passes (rev-vdW-DF2 was 1.0 decades off, too high in 10, and passes). The 43 full layers' densities were 27% off, which misses. On metals the outcome was right for 42 of 43 molecules that react on heating, and 18 of 27 that leave whole, which misses. Another 5 of its slowest cases hadn't ended. No rate was checked for a precursor of Mo, Ru or Hf, on a native oxide, or for any precursor on a layer.", "Of 30 random early layers that were searched again, twice as hard and from another seed, 28 (nine on conductors) were compared in r²SCAN+rVV10, as the other two had since been given another form. The full layer's count changed in 10 (36%), by one molecule in seven and by two in three, so its density is rough. At the same coverage the mean energy of adding moved by 0.05 eV on average (4% of its mean size), either way. The first molecule's moved by over 0.1 eV in five, and by 0.69 eV (32%) at most.", "Every molecule takes one form, that of the first on the clean face, and counts only if it lies about as close to the face as that. Later reactions, such as further bonds to the face or cross-links, are left out, as are the barriers to adding each molecule. The cell holds a whole number of molecules, so the density comes in steps of 0.60 per nm². A real layer has disorder and gaps that so small a cell can't show.", "Energies are electronic ones, extrapolated to no smearing, with no zero-point, thermal or entropy terms and no spin–orbit coupling. They hold for this slab and coverage, and the slab's size wasn't varied for this case.", "These are calculated steps on ideal slabs, and no forecast of whether or where a film grows, even where the methods agree. A rule that we built on such steps called 22 of 50 published cases of selective deposition rightly (44%), where always saying “no selectivity” gets 25."], "doubts": ["Some of these results are doubtful; see the notes after them."], "coverages": {"about": "An energy of adding is the equation's, for each molecule that was added since the row before, and is negative where that is favourable. Heights are those of each molecule's top atom above the clean face's four highest heavy atoms. The hidden share and the widest opening (a circle's diameter) are of the molecules' van der Waals spheres, seen from straight above. The spacing is the mean distance to the nearest molecule's foot. Charges are Bader's, for each molecule's largest fragment. All but the energies are r²SCAN+rVV10's.", "in_order": [{"molecules": 0, "per_nm2": 0.0, "dipole_e_Å": 0.0, "work_function_eV": 5.81}, {"molecules": 1, "per_nm2": 0.6, "energy_of_adding_eV": {"r²SCAN+rVV10": -2.24, "rev-vdW-DF2": -1.73, "optB88-vdW": -1.76, "RPBE": 0.84}, "bonds_to_the_face": {"C–Pt": {"for_each_molecule": 1.0, "mean_Å": 2.06}, "N–Pt": {"for_each_molecule": 2.0, "mean_Å": 2.18}}, "heights_Å": [5.2], "spacing_Å": 13.9, "hidden_share": 0.32, "widest_opening_Å": 8.0, "charge_e": 0.33, "dipole_e_Å": 1.47, "work_function_eV": 4.22}, {"molecules": 2, "per_nm2": 1.2, "is": "the full layer", "bonds_to_the_face": {"C–Pt": {"for_each_molecule": 1.0, "mean_Å": 2.06}, "N–Pt": {"for_each_molecule": 2.0, "mean_Å": 2.22}}, "heights_Å": [5.2, 5.2], "spacing_Å": 6.7, "hidden_share": 0.64, "widest_opening_Å": 6.0, "charge_e": 0.19, "dipole_e_Å": 2.27, "work_function_eV": 3.36}, {"molecules": 3, "per_nm2": 1.8, "is": "one more than the full layer", "bonds_to_the_face": {"C–Pt": {"for_each_molecule": 1.0, "mean_Å": 2.06}, "N–Pt": {"for_each_molecule": 1.7, "mean_Å": 2.24}}, "heights_Å": [5.2, 5.3, 6.8], "spacing_Å": 6.7, "hidden_share": 0.88, "widest_opening_Å": 2.2, "charge_e": 0.09, "dipole_e_Å": 2.57, "work_function_eV": 3.05}]}, "full_layer": {"criterion": "By our own criterion the layer is full once further molecules would each gain over 1.2 eV less than the first, on average. That is, roughly and within bounds of our own, how much more weakly a molecule could bind and still be taken up and stay at 200 °C.", "molecules": 2, "per_nm2": 1.2, "count_by_each_method_among_the_listed_coverages": {"r²SCAN+rVV10": 2, "rev-vdW-DF2": 2, "optB88-vdW": 2, "RPBE": 2}}, "values": [{"quantity": "the energy of adding the first molecule", "eV": {"r²SCAN+rVV10": -2.24, "rev-vdW-DF2": -1.73, "optB88-vdW": -1.76, "RPBE": 0.84}, "agreement": "The slab's 3 methods with dispersion agree on the sign, and span 0.51 eV, or 23% of r²SCAN+rVV10's value. RPBE, without dispersion, has the opposite sign to r²SCAN+rVV10."}, {"quantity": "the mean energy of adding a molecule, up to the full layer", "eV": {"r²SCAN+rVV10": -1.84, "rev-vdW-DF2": -1.35, "optB88-vdW": -1.41, "RPBE": 1.33}, "agreement": "The slab's 3 methods with dispersion agree on the sign, and span 0.49 eV, or 27% of r²SCAN+rVV10's value. RPBE, without dispersion, has the opposite sign to r²SCAN+rVV10."}], "notes": ["On a 3×3 mesh of k-points, r²SCAN+rVV10 moves the first molecule's energy by +0.04 eV (2%).", "On a 3×3 mesh of k-points, r²SCAN+rVV10 moves the full layer's mean energy by +0.01 eV (1%)."], "structure": {"about": "The full layer as r²SCAN+rVV10 relaxed it, in Å, without the hydrogens on carbon. The vacuum lies along +z.", "cell_in_the_plane": [[13.88, 0.0], [-6.94, 12.02]], "molecules": ["Si 1.51 11.98 15.68; C -0.01 11.18 15.03; C 1.52 12.00 17.56; C 0.40 14.41 15.70; N 1.59 13.71 15.16; C 2.76 14.48 15.64; C 2.78 9.63 15.63; N 2.95 11.03 15.16; C 4.26 11.48 15.70", "Si 2.67 3.24 15.69; C 4.19 4.03 15.04; C 2.65 3.22 17.57; C 3.77 0.80 15.71; N 2.58 1.50 15.17; C 1.40 0.74 15.64; C 1.40 5.59 15.63; N 1.23 4.18 15.16; C -0.08 3.74 15.71"], "atoms_of_the_face_that_they_are_bonded_to": "Pt 1.33 4.05 12.96; Pt 2.73 1.57 12.95; Pt 4.19 4.02 12.98; Pt -0.02 11.19 12.97; Pt 8.38 1.61 12.95; Pt 2.84 11.17 12.95"}, "notes_on_the_results": {"doubts": ["The layer that we call full hides 64% of the face, not counting the face's own groups, and has an opening 6.0 Å wide. Molecules in another form might fill that."]}, "run_times": ["search for a layer's packing with the learned potential PET-MAD and D3(BJ), 5 runs (126 to 230 atoms): 348 to 1,164 s each on 32 vCPUs (AMD EPYC, Intel Xeon).", "r²SCAN+rVV10 relaxation, with the learned potential PET-MAD choosing the steps, 3 runs (100 to 126 atoms): 79 to 338 s each on 16 vCPUs (AMD EPYC).", "r²SCAN+rVV10 single point, with a search for lower electronic states, 7 runs (100 to 204 atoms): 1,229 to 9,222 s each on 16 vCPUs (AMD EPYC, Intel Xeon).", "anneals by molecular dynamics, and relaxations with a learned potential, and not DFT, 4 runs (126 to 204 atoms): 137 to 175 s each on one shared H100.", "r²SCAN+rVV10 start of a relaxation, with the learned potential PET-MAD choosing the steps, 19 runs (126 to 204 atoms): 214 to 1,236 s each on 16 vCPUs (AMD EPYC, Intel Xeon).", "r²SCAN+rVV10 relaxation of a molecule in the DFT code, with the learned potential PET-MAD choosing the steps, 2 runs (2 to 27 atoms): 24 to 87 s each on 8 vCPUs (AMD EPYC, Intel Xeon).", "r²SCAN+rVV10 single point of a molecule in the DFT code, with a search for lower electronic states, 2 runs (2 to 27 atoms): 29 to 118 s each on 8 vCPUs (AMD EPYC, Intel Xeon).", "search for a layer's weakest molecule with the learned potential PET-MAD and D3(BJ) (152 atoms): 35 s on 16 vCPUs (Intel Xeon).", "rev-vdW-DF2 single point, with a search for lower electronic states, 5 runs (100 to 178 atoms): 765 to 3,073 s each on 16 vCPUs (AMD EPYC, Intel Xeon).", "optB88-vdW single point, with a search for lower electronic states, 5 runs (100 to 178 atoms): 764 to 1,820 s each on 16 vCPUs (AMD EPYC, Intel Xeon).", "RPBE single point, with a search for lower electronic states, 5 runs (100 to 178 atoms): 796 to 2,479 s each on 16 vCPUs (AMD EPYC, Intel Xeon).", "rev-vdW-DF2 single point of a molecule in the DFT code, with a search for lower electronic states, 2 runs (2 to 27 atoms): 18 to 33 s each on 8 vCPUs (AMD EPYC).", "optB88-vdW single point of a molecule in the DFT code, with a search for lower electronic states, 2 runs (2 to 27 atoms): 18 to 39 s each on 8 vCPUs (AMD EPYC).", "RPBE single point of a molecule in the DFT code, with a search for lower electronic states, 2 runs (2 to 27 atoms): 11 to 18 s each on 8 vCPUs (AMD EPYC).", "r²SCAN+rVV10 single point, with a search for lower electronic states, 3 runs (100 to 152 atoms): 1,476 to 3,298 s each on 32 vCPUs (AMD EPYC)."]}